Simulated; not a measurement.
{"formula": "ZrTeS", "space_group": "C2/m", "property": "optical response and colour of a metal", "method": {"name": "r²SCAN+rVV10", "program": "dft", "known_error": "In our tests on 21 metals, its reflectance near 633 nm missed the measured one by 4 percentage points in the median, but by 19 to 28 in copper, TiN and AuAl₂, and in an earlier test by 38 in VN."}, "notes": ["The spectrum is that of independent particles, without local fields or spin–orbit coupling. The free electrons' damping isn't calculated, but taken as 0.1 eV. The transitions between bands are smeared by 0.1 eV, and their lifetimes, which would smooth peaks and dips, are left out.", "A reflectance is a flat surface's at normal incidence, and the colour is that of its mirror reflection in daylight. They and ε are means over polarisations. The film is free-standing and has that mean ε, and the sunlight is AM1.5G. The sphere is far smaller than the wavelength, and a value for a range is a mean over photon energy.", "Local fields would change ε most for light polarised perpendicular to its layers."], "caution": "Some of these results are doubtful; see the notes after them.", "structure": {"cell": {"a": 14.07, "b": 3.841, "c": 6.612, "beta": 113.2}, "sites": [["Zr", "4i", 0.2499, 0, 0.2638], ["Te", "4i", 0.108, 0, 0.8016], ["S", "4i", 0.3558, 0, 0.6785]], "relaxed_in": "r²SCAN+rVV10", "starting_structure": "a calculated one from the Alexandria database"}, "values": {"unscreened_plasma_energy_of_free_electrons_eV": null, "polarisation_of_plasmon_and_onset": "none, as they are those of the mean ε", "lowest_plasmon_eV": null, "interband_onset_eV": 0.64, "reflectance_percent": {"450 nm": 29, "550 nm": 42, "633 nm": 46, "650 nm": 46}, "permittivity_at_633_nm": {"ε1": 4.6, "ε2": 15}, "interband_ε2": {"0.5 eV": 0.33, "0.75 eV": 2.1, "1 eV": 3.9, "1.25 eV": 8.7, "1.5 eV": 17, "2 eV": 15, "3 eV": 5.2, "5 eV": 11}, "colour_CIELAB": {"L*": 71, "a*": 1, "b*": 16, "C*": 16}, "sunlight_absorbed_by_an_opaque_piece_percent": 60, "daylight_through_a_10_nm_film_percent": 41, "width_of_hyperbolic_range_eV": 0.0, "absorption_of_a_small_sphere_in_water_um2_per_um3": {"400 to 700 nm": 17, "700 to 1350 nm": 2.4}, "mean_interband_ε2_from_800_to_2500_nm": 6.3}, "ground_state": {"method": "r²SCAN+rVV10", "program": "dft", "energy_above_hull_meV_per_atom": 2, "magnetic_order": "none"}, "notes_on_the_results": {"notes": ["In this method it is a semimetal, whose few free carriers depend on how the Fermi level is smeared. Their plasma energy comes out about 0.4 eV (0.5 along b, 0.4 at 4° from c and 0.1 nearly perpendicular to the bc plane), which is too rough to count as a value, and the plasmon gets none either.", "Up to 8 eV, the mean ε₂ of the transitions between bands has local peaks of 18 at 1.6 eV and 11 at 5.0 eV. It first reaches 1 at 0.64 eV.", "At 633 nm, by axis, ε is −3.7 + 17i along b, 7.9 + 13i at 55° from c and 9.7 + 17i at 32° from a. Depending on the polarisation, the reflectance runs from 30 to 56%, a contrast of 25 points by the unrounded values.", "Between 0.5 and 5 eV, a small sphere of it in water absorbs with its most prominent peak at 2.58 eV, where its cross-section for each volume is 22 μm² per μm³ and ε is 0.68 + 5.7i for the polarisation that absorbs most. By 5 eV that cross-section has risen further, to 36. The sphere's plasmon needs ε₁ near −3.5 and a small ε₂.", "From 5.14 eV to 6.97 eV, ε₁ is negative for one polarisation and positive for another, and that is the widest of several such stretches. But to count as hyperbolic it has to be larger in size than ε₂ in both, and no such range is 0.05 eV wide. Within that stretch it comes nearest at 5.44 eV, where ε is −3.0 + 7.5i at 11° from c and 2.5 + 8.3i at 13° from a.", "The remaining notes are on the crystal's structure and ground state.", "The ground state's bands, in r²SCAN+rVV10, touch or overlap only slightly, and that functional can close a real gap."]}, "run_times": {"this_property": ["r²SCAN+rVV10 single point with independent-particle optics (6 atoms, 384 k-points, 90 bands, k·p interpolation between the k-points): 2.3 min on 4 vCPUs (Intel Xeon)."]}}